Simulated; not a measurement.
{"formula": "BaSn3Te4", "space_group": "Cmmm", "property": "Mössbauer parameters", "of": {"nucleus": "119Sn"}, "method": {"name": "r²SCAN+rVV10", "program": "dft", "known_error": "In our tests its isomer shifts missed 27 measured ones by 0.12 mm/s on average, and its splittings were typically a quarter off, and too large for tin(II)."}, "notes": ["The parameters are for atoms at rest. Velocities are for the γ ray of 23.87 keV. The splitting has the sign of eQVzz, for the excited level's tabulated quadrupole moment Q of −132 mb (Stone, IAEA, INDC(NDS)-0833, 2021). A site's number counts its element's sites in the structure's order.", "The isomer shift is against CaSnO₃ or SnO₂, from the density at the nucleus by a straight line that is fitted to the measured shifts of 27 sites. How well it ranks similar crystals hasn't been tested.", "Spin–orbit coupling is left out, which can move the gradients at and beside Sn and Te. In our tests it moved some heavy elements' by next to nothing, and Bi's in Bi₂Se₃ by over half.", "The remaining notes are on the crystal's structure and ground state.", "The ground state's two gaps alone don't show whether spin–orbit coupling has inverted the bands.", "With spin–orbit coupling a gap in r²SCAN+rVV10 is usually too narrow, unless the bands are inverted, so it needn't be nearer the real one than the gap without."], "caution": "The crystal's structure or ground state is in some doubt; see the notes after the results.", "values": {"sites": {"Sn1": {"isomer_shift_mm_per_s": 3.78, "quadrupole_splitting_mm_per_s": -0.08, "Vzz_1e21_V_per_m2": 0.97, "asymmetry": 0.12, "Vzz_axis": "along a"}, "Sn2": {"isomer_shift_mm_per_s": 3.6, "quadrupole_splitting_mm_per_s": -0.12, "Vzz_1e21_V_per_m2": 1.4, "asymmetry": 0.68, "Vzz_axis": "at 44° to its shortest bond (to Te)"}}, "mean_isomer_shift_mm_per_s": 3.66}, "structure": {"cell": {"a": 9.276, "b": 13.056, "c": 4.595}, "sites": [["Ba", "2a", 0, 0, 0], ["Sn", "2b", 0.5, 0, 0], ["Sn", "4f", 0.25, 0.25, 0.5], ["Te", "4h", 0.2671, 0, 0.5], ["Te", "4i", 0, 0.2589, 0]], "relaxed_in": "r²SCAN+rVV10", "starting_structure": "a calculated one from the Alexandria database"}, "ground_state": {"method": "r²SCAN+rVV10", "program": "dft", "energy_above_hull_meV_per_atom": 63, "magnetic_order": "none"}, "notes_on_the_results": {"notes": ["By Löwdin's projections, Sn1's valence shell holds 1.92 s and 1.85 p electrons, of which the p orbital along the axis of Vzz holds 0.61 electrons, and the two across it 0.62 each on average; Sn2's valence shell holds 1.91 s and 1.87 p electrons, of which the p orbital along the axis of Vzz holds 0.61 electrons, and the two across it 0.63 each on average. These counts move charge from anions to cations, so they compare only between sites with like neighbours, and to about 0.03 electron. In our tests an imbalance of under 0.2 electron followed the gradient poorly. In a few test crystals an s electron was worth about +3.6 mm/s of shift, and a p electron −0.4.", "The remaining notes are on the crystal's structure and ground state.", "In r²SCAN+rVV10, a gap as narrow as this crystal's is often half the real one, or less."]}, "run_times": {"this_property": ["r²SCAN+rVV10 single point with electric field gradients (8 atoms, 128 k-points): 15 s on 4 vCPUs (AMD EPYC).", "r²SCAN+rVV10 single point (8 atoms, 128 k-points): 23 s on 4 vCPUs (AMD EPYC).", "Together these used 2.5 vCPU-minutes."]}}